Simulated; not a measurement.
{"formula": "LiCu3Br4", "space_group": "I-42m", "property": "band gap", "method": {"name": "HSE06, without phonons or spin–orbit coupling, but for the values that name the coupling", "program": "dft", "known_error": "In our tests on 80 compounds of Cu or Ag, HSE06 missed the measured gap by 0.35 eV on average, and was usually too narrow."}, "notes": ["The remaining notes are on the crystal's structure and ground state.", "r²SCAN binds monovalent Cu in halides too weakly against divalent Cu and the metal, by 0.3 to 0.5 eV for each Cu atom in our tests against measurement. So it makes the real CuCl, CuBr and CuI unstable, and halides with less Cu too stable."], "values": {"band_gap_eV": 2.81, "gap_type": "direct", "valence_top_at": "Γ", "conduction_bottom_at": "Γ", "least_direct_gap_eV": 2.81, "band_gap_with_spin_orbit_eV": 2.79}, "structure": {"cell": {"a": 5.7, "c": 11.398}, "sites": [["Li", "2a", 0, 0, 0], ["Cu", "2b", 0, 0, 0.5], ["Cu", "4d", 0, 0.5, 0.25], ["Br", "8i", 0.2449, 0.2449, 0.3727]], "relaxed_in": "r²SCAN", "starting_structure": "a calculated one from the Alexandria database"}, "ground_state": {"method": "r²SCAN", "program": "dft", "energy_above_hull_meV_per_atom": 40, "band_gap_eV": 1.52, "magnetic_order": "none"}, "notes_on_the_results": {"notes": ["The gap with spin–orbit coupling is HSE06's, less the 0.02 eV that the coupling takes from the gap in r²SCAN on this structure."]}, "run_times": {"this_property": ["HSE06 single point with band energies (8 atoms, 75 k-points, bands at 4 k-points): 11 s on 16 vCPUs (AMD EPYC).", "r²SCAN+SOC single point with band energies (8 atoms, 75 k-points, with a search for the band edges over many further k-points): 20 s on 16 vCPUs (Intel Xeon).", "Together these used 8.3 vCPU-minutes.", "Of these, the runs added for a study of the band edges with spin–orbit coupling (methods run: r²SCAN+SOC) used 5.3 vCPU-minutes.", "A calculation may also rest on runs that weren't added for it."]}}